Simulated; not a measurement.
{"formula": "MgTiCu4Al2", "space_group": "P4/mmm", "property": "plasma frequency and Fermi velocity", "method": {"name": "r²SCAN", "program": "The DFT code and BoltzTraP2 26.3.1", "known_error": "In our tests on 28 metals, its plasma frequencies missed the measured ones by 13% in the median and were mostly too high, most of all in the magnets Fe and FeSn, at 1.7 and 2.6 times the measured."}, "notes": ["BoltzTraP2 interpolated the bands from 189 irreducible k-points. The sums over the Fermi surface are at 300 K, without spin–orbit coupling. The plasma frequency is Drude's, unscreened. All electrons are taken to have one mean free path λ, which isn't calculated. Correlations that make electrons heavier are left out."], "structure": {"cell": {"a": 4.269, "c": 5.977}, "sites": [["Mg", "1a", 0, 0, 0], ["Ti", "1d", 0.5, 0.5, 0.5], ["Cu", "4i", 0, 0.5, 0.2607], ["Al", "1b", 0, 0, 0.5], ["Al", "1c", 0.5, 0.5, 0]], "relaxed_in": "r²SCAN", "starting_structure": "a calculated one from the Open Quantum Materials Database"}, "values": {"plasma_frequency_eV": 4.62, "rms_fermi_velocity_1e5_m_per_s": 6.55, "resistivity_times_mean_free_path_1e-16_ohm_m2": 15.7, "lowest_plasma_frequency_eV": 4.23, "highest_plasma_frequency_eV": 5.3, "resistivity_times_mean_free_path_along_best_axis_1e-16_ohm_m2": 11.3, "resistivity_times_mean_free_path_along_worst_axis_1e-16_ohm_m2": 19.5}, "ground_state": {"method": "r²SCAN", "program": "dft", "energy_above_hull_meV_per_atom": 28, "magnetic_order": "none"}, "notes_on_the_results": {"notes": ["The plasma frequency is 4.23 eV in the ab plane and 5.30 along c, with a root mean square of 4.62. On their own k-mesh, these sums have 0.26 states per eV and atom at the Fermi level.", "The resistivity times λ is 19.5 × 10⁻¹⁶ Ω m² in the ab plane and 11.3 along c, with a harmonic mean of 15.7."]}, "run_times": {"this_property": ["r²SCAN single point with band energies, 2 runs (8 atoms, 392 k-points): 24 s (bands at 75 k-points) and 28 s (bands at 189 k-points) on 4 vCPUs (Intel Xeon).", "r²SCAN single point with band energies (8 atoms, 392 k-points, bands at 320 k-points): 15 s on 16 vCPUs (Intel Xeon).", "BoltzTraP2, band interpolation and Boltzmann transport, 2 runs (8 atoms, 5 bands): 7 s (189 irreducible k-points) and 8 s (75 irreducible k-points) on 4 vCPUs (Intel Xeon).", "Together these used 8.5 vCPU-minutes."]}}